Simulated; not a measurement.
{"formula": "Cd2TeSe", "space_group": "P-4m2", "property": "shifts of the vibrations at Γ with pressure", "method": {"name": "harmonic modes at Γ, from force constants by displacements in r²SCAN+rVV10, in cells with 2% less and more volume, with the shape and atoms relaxed", "program": "The DFT code, with our own scripts for the modes and their slopes", "known_error": "In our tests on 14 insulators without moments, half of 62 measured slopes, all under 10 cm⁻¹ per GPa, were met within 0.4, and nine in ten within 1.1."}, "notes": ["A Grüneisen parameter is −d ln ν/d ln V, and a slope is that times the frequency over the bulk modulus, both at zero pressure and 0 K.", "Under 50 cm⁻¹ neither a Grüneisen parameter nor a slope counts as a value, since a small error in the forces can change them much.", "In our tests, two codes' Grüneisen parameters differed by up to 0.15 for lines above 170 cm⁻¹, and mostly by up to 0.4 for those from 90 to 150, and none under 90 was compared. For a line near 90 cm⁻¹ that pressure softens fast, they were −5.9 and −4.4.", "Polar modes are taken at their transverse frequencies.", "The values leave out spin–orbit coupling.", "The remaining notes are on the crystal's structure and ground state.", "Without spin–orbit coupling, a narrow gap in r²SCAN+rVV10 of a compound of Sb, Te, Hg or Tl can be too wide as well as too narrow.", "With spin–orbit coupling a gap in r²SCAN+rVV10 is usually too narrow, so it needn't be nearer the real one than the gap without."], "values": {"highest_mode_slope_cm-1_per_GPa": 7.6, "highest_mode_gruneisen_parameter": 2.14, "least_gruneisen_parameter_of_modes_from_50_cm-1": 1.2, "modes": [{"frequency_cm-1": 35, "symmetry": "E", "allowed_in": "Raman and infrared", "gruneisen_parameter": null, "slope_cm-1_per_GPa": null, "kinetic_energy_and_motion": "Cd 67%, Te 18%"}, {"frequency_cm-1": 134, "symmetry": "A1", "allowed_in": "Raman", "gruneisen_parameter": 1.2, "slope_cm-1_per_GPa": 3.2, "kinetic_energy_and_motion": "Cd 100%"}, {"frequency_cm-1": 143, "symmetry": "B2", "allowed_in": "Raman and infrared", "gruneisen_parameter": 1.6, "slope_cm-1_per_GPa": 4.8, "kinetic_energy_and_motion": "Te 69%, Cd 27%; stretches Cd–Te"}, {"frequency_cm-1": 148, "symmetry": "E", "allowed_in": "Raman and infrared", "gruneisen_parameter": 1.7, "slope_cm-1_per_GPa": 5.3, "kinetic_energy_and_motion": "Cd 50%, Te 46%; stretches Cd–Te"}, {"frequency_cm-1": 161, "symmetry": "B2", "allowed_in": "Raman and infrared", "gruneisen_parameter": 1.5, "slope_cm-1_per_GPa": 5.1, "kinetic_energy_and_motion": "Se 79%, Cd 20%; stretches Cd–Se"}, {"frequency_cm-1": 170, "symmetry": "E", "allowed_in": "Raman and infrared", "gruneisen_parameter": 2.14, "slope_cm-1_per_GPa": 7.6, "kinetic_energy_and_motion": "Se 63%, Cd 31%; stretches Cd–Se"}], "bulk_modulus_GPa": 48, "percent_change_of_axes_for_1_percent_of_volume": {"a": 0.32, "c": 0.35}}, "structure": {"cell": {"a": 4.47, "c": 6.284}, "sites": [["Cd", "2g", 0, 0.5, 0.2679], ["Te", "1a", 0, 0, 0], ["Se", "1c", 0.5, 0.5, 0.5]], "relaxed_in": "r²SCAN+rVV10", "starting_structure": "a calculated one from the Materials Project"}, "ground_state": {"method": "r²SCAN+rVV10", "program": "dft", "energy_above_hull_meV_per_atom": 15, "magnetic_order": "none"}, "notes_on_the_results": {"notes": ["A separate calculation of its harmonic spectrum, by frozen waves, found no imaginary mode at its own wavevectors."]}, "run_times": {"this_property": ["r²SCAN+rVV10 relaxation in a fixed cell, 5 runs (4 atoms, 294 k-points): from 11 s (1 step) to 17 s (2 steps) on 4 vCPUs (AMD EPYC), summing to 66 s.", "r²SCAN+rVV10 finite-difference Γ-point phonons with their ground state, 4 runs (4 atoms): from 30 s (245 k-points) to 75 s (720 k-points) on 16 vCPUs (AMD EPYC), summing to 4.0 min.", "Together these used 68 vCPU-minutes."]}}